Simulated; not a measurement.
{"formula": "GeO2", "crystal": "rutile GeO2", "space_group": "P4_2/mnm", "property": "how much a point defect lowers the lattice thermal conductivity", "of": {"defect": "Al on Ge's site", "site": "2a (0, 0, 0)", "charge": -1, "unpaired_electrons": 0, "guest's_distance_from_that_site_in_r²SCAN_Å": 0.0, "masses_amu": {"Al": 27.0, "Ge": 72.6}, "1e20_per_cm3_as_percent_of_the_atoms": 0.094}, "series": ["Defects on Ge's site in rutile GeO2, at a charge of −1, as scatterers of heat", "Al on Ge's site in rutile GeO2, at each charge, as a scatterer of heat", "Al on Ge's site in different crystals, at a charge of −1, as a scatterer of heat"], "method": {"programs": "VASP 6.6.1 for the forces, phono3py 4.13 for three-phonon scattering and the Boltzmann equation, FourPhonon 1.3 for four-phonon scattering, and our own scripts for the sum over the three lowest branches, isotope scattering (by Tamura's formula), relaxations, force constants and T-matrix", "steps": ["The defect's spin and starting structure were taken from a separate search of ours in VASP, among several structures. By that search's energies in r²SCAN, set against HSE06's band edges, this is its stable charge for Fermi levels from 0.68 to 3.76 eV above the valence-band top, in a gap of 3.76 eV.", "It was relaxed in r²SCAN in supercells of 72 and 192 sites, and from r²SCAN's structure in HSE06 and in PBEsol in 72, each at that method's own lattice constants, in a uniform background charge. Its distances and stretching constants are given for the large supercell in r²SCAN, and for the small one in the other two.", "In each of those, force constants were calculated for the guest and its first neighbours, and for any far-moved or spin-bearing atoms and their neighbours, by moves of ±0.02 Å, with symmetry used for equivalent atoms. In r²SCAN's small supercell that was done for the nearest 9 atoms, out to about the second neighbours, and every method takes the outer ones' part from there. HSE06 and PBEsol take the change from the small supercell to the large one from r²SCAN. Further out, to about 8 Å, the change in the force constants comes from the defect's strain and the pure crystal's third-order constants.", "Each phonon's rate of scattering is the T-matrix's, which holds to all orders for one defect in an endless crystal (after Mingo and others, 2010). It's averaged over the defect's orientations, multiplied by the concentration, and added to the phonon's other rates. A rate that is given for a frequency is a weighted mean over the phonons within about 12% of it, each scaled to it as the fourth power (or within about 20% and as the square, for the pure crystal's). So near a sharp resonance it can be far from the rate at that very frequency. Mass and bonds interfere, so their separate parts don't add up to the whole. A resonance here is a frequency at which one scattering channel's phase shift rises through an odd multiple of π/2, where that channel scatters as strongly as it can. It may be sharp or very broad, and is counted only if the shift goes on by at least 0.1π before it falls back. The shifts are found with the crystal's spectrum smoothed over about 0.2% of its highest frequency, so a resonance that needs a sharper feature of that spectrum, such as a flat band's edge, isn't counted. In 200 tests on coarser grids of frequencies and wavevectors, 96% gave the same result within 3%. In the others the lowest resonance moved by up to 60%, or was found on only one grid.", "The pure crystal was relaxed in each method, at 0 K and with no thermal expansion. HSE06's was relaxed in r²SCAN with the hybrid's change in the forces and stress added, as found in a supercell of 72 atoms.", "Its harmonic force constants come from moving each atom by ±0.02 Å, in r²SCAN in a supercell of 192 atoms. HSE06's and PBEsol's are those, plus the method's own difference from r²SCAN in 72 atoms. Each supercell has one k-point, away from Γ, and a cutoff of 420 eV. The host's Ge has its d shell in the PAW core. The dipoles' long-range part has VASP's Born charges in PBEsol, and the electronic permittivity in r²SCAN from our DFT code. It's multiplied by 1.07 in HSE06 and 0.89 in PBEsol, as fitted to their distant force constants.", "Its third- and fourth-order constants were fitted to the forces in small, randomly shaken supercells, in r²SCAN and in PBEsol. HSE06 has no fit of its own. It takes r²SCAN's, with the third order multiplied by 0.98, the ratio of the two methods' cubic forces in one shaken supercell.", "The conductivity is the lattice's alone, with three-phonon, four-phonon and natural isotope scattering, and is a mean over directions unless one is named. Relaxation times were summed over a mesh of 5,625 wavevectors, except in the three lowest branches, which our own script summed over 6,000 distinct ones that crowd towards Γ. There the three- and four-phonon rates are interpolated, with the three-phonon ones near Γ calculated on meshes two and four times as fine. For longer waves than were calculated, both are taken to fall as the square of the frequency. What the full solution of the Boltzmann equation adds to the relaxation times' result was taken from a mesh of 1,053 wavevectors, and the tunnelling between branches was added."], "known_error": "This method missed our pass mark against measurements at 300 K. For 11 impurities that give few free carriers, r²SCAN's added thermal resistivity is typically off by a factor of 1.6, either way, where the mark was 1.5. The worst three are off by 2.5 to 3, and the conductivity itself typically by 22%. Of 21 pairs of their samples that differ clearly, 15 are in the right order. A twelfth impurity gave no result. No oxide is in that check. It's much worse for dopants that give free carriers. For five in Si, 3C-SiC and GaN, the measured added resistivity is typically four times r²SCAN's, and can be far more, probably because the carriers' own scattering is left out. So these values aren't those of a crystal with that many free carriers. The change in the force constants is cut off beyond the nearest atoms, in every method alike. Against r²SCAN's own forces for a frozen sound wave, on ten dopants, that put the bonds' part of the scattering off by about 10% in the middle of the acoustic band, and by a typical factor of 1.5 (2.7 at worst) at the lowest frequencies tested, either way. Against published calculations of 12 defects, r²SCAN's added resistivity is within 40% for nine. For three shallow dopants it's about two to four times smaller than theirs, which we haven't explained."}, "results": {"r²SCAN": {"mean_conductivity_at_300_K_without_free_carriers_W_per_m_K": {"pure": 53.2, "1e17 per cm³": 53.2, "1e18 per cm³": 53.2, "1e19 per cm³": 52.8, "1e20 per cm³": 49.5, "1e21 per cm³": 35.4}, "defects_per_cm3_that_lower_it_by": {"a tenth": 1.5e+20, "half": "over 1e21"}, "with_1e20_defects_per_cm3": {"fall_at_300_K_percent": 7.1, "added_thermal_resistivity_at_300_K_m_K_per_kW": 1.4, "conductivity_at_300_K_with_part_of_the_scattering_W_per_m_K": {"the change of mass alone": 50.0, "the change of the bonds alone": 51.4}, "other_conductivities_W_per_m_K": {"across c, at 300 K": {"pure": 44.8, "with_defects": 42.2}, "along c, at 300 K": {"pure": 69.9, "with_defects": 63.9}, "at 200 K": {"pure": 94.8, "with_defects": 84.2}, "at 400 K": {"pure": 36.8, "with_defects": 35.0}, "at 600 K": {"pure": 22.9, "with_defects": 22.2}, "with boundaries that limit free paths to 20 nm, at 300 K": {"pure": 15.3, "with_defects": 14.4}, "with boundaries that limit free paths to 100 nm, at 300 K": {"pure": 28.5, "with_defects": 26.2}, "with boundaries that limit free paths to 1000 nm, at 300 K": {"pure": 43.2, "with_defects": 39.8}}, "below_which_half_of_the_heat_is_carried_by_relaxation_times_at_300_K": {"frequency_THz": {"pure": 4.1}, "free_path_nm": {"pure": 68}}, "mean_scattering_rates_of_phonons_at_300_K_per_ns": {"1.5 THz": {"by_the_defects": 0.081, "by_their_mass_alone": 0.059, "by_their_bonds_alone": 0.029, "in_the_pure_crystal": 12}, "2 THz": {"by_the_defects": 0.23, "by_their_mass_alone": 0.18, "by_their_bonds_alone": 0.081, "in_the_pure_crystal": 22}, "3 THz": {"by_the_defects": 1.0, "by_their_mass_alone": 0.93, "by_their_bonds_alone": 0.49, "in_the_pure_crystal": 47}, "4 THz": {"by_the_defects": 4.0, "by_their_mass_alone": 3.7, "by_their_bonds_alone": 2.4, "in_the_pure_crystal": 77}, "6 THz": {"by_the_defects": 36, "by_their_mass_alone": 27, "by_their_bonds_alone": 13, "in_the_pure_crystal": 200}, "8 THz": {"by_the_defects": 62, "by_their_mass_alone": 53, "by_their_bonds_alone": 20, "in_the_pure_crystal": 260}}}, "lowest_resonance": {"frequency_THz": 6.5}, "the_guest's_neighbours": [{"to": "4 O", "distance_Å": 1.89, "stretching_constant_eV_per_Å2": 5.3}, {"to": "2 O", "distance_Å": 1.92, "stretching_constant_eV_per_Å2": 3.2}], "Ge's_neighbours_in_the_pure_crystal": [{"to": "4 O", "distance_Å": 1.89, "stretching_constant_eV_per_Å2": 8.7}, {"to": "2 O", "distance_Å": 1.91, "stretching_constant_eV_per_Å2": 6.1}], "principal_stiffnesses_against_moving_that_atom_alone_eV_per_Å2": {"Al": [15.5, 18.1, 27.1], "Ge in the pure crystal": [23.8, 25.5, 39.6]}}, "HSE06": {"mean_conductivity_at_300_K_without_free_carriers_W_per_m_K": {"pure": 51.7, "1e17 per cm³": 51.7, "1e18 per cm³": 51.6, "1e19 per cm³": 51.2, "1e20 per cm³": 48.1, "1e21 per cm³": 34.6}, "defects_per_cm3_that_lower_it_by": {"a tenth": 1.6e+20, "half": "over 1e21"}, "with_1e20_defects_per_cm3": {"fall_at_300_K_percent": 6.9, "added_thermal_resistivity_at_300_K_m_K_per_kW": 1.4, "conductivity_at_300_K_with_part_of_the_scattering_W_per_m_K": {"the change of mass alone": 48.6, "the change of the bonds alone": 49.8}, "other_conductivities_W_per_m_K": {"across c, at 300 K": {"pure": 43.1, "with_defects": 40.7}, "along c, at 300 K": {"pure": 68.7, "with_defects": 62.8}, "at 200 K": {"pure": 91.6, "with_defects": 81.5}, "at 400 K": {"pure": 35.8, "with_defects": 34.1}, "at 600 K": {"pure": 22.4, "with_defects": 21.7}, "with boundaries that limit free paths to 20 nm, at 300 K": {"pure": 15.3, "with_defects": 14.4}, "with boundaries that limit free paths to 100 nm, at 300 K": {"pure": 27.9, "with_defects": 25.7}, "with boundaries that limit free paths to 1000 nm, at 300 K": {"pure": 42.1, "with_defects": 38.8}}, "below_which_half_of_the_heat_is_carried_by_relaxation_times_at_300_K": {"frequency_THz": {"pure": 4.1}, "free_path_nm": {"pure": 66}}, "mean_scattering_rates_of_phonons_at_300_K_per_ns": {"1.5 THz": {"by_the_defects": 0.081, "by_their_mass_alone": 0.058, "by_their_bonds_alone": 0.03, "in_the_pure_crystal": 13}, "2 THz": {"by_the_defects": 0.23, "by_their_mass_alone": 0.18, "by_their_bonds_alone": 0.089, "in_the_pure_crystal": 22}, "3 THz": {"by_the_defects": 1.1, "by_their_mass_alone": 0.95, "by_their_bonds_alone": 0.56, "in_the_pure_crystal": 49}, "4 THz": {"by_the_defects": 4.2, "by_their_mass_alone": 3.8, "by_their_bonds_alone": 2.8, "in_the_pure_crystal": 82}, "6 THz": {"by_the_defects": 40, "by_their_mass_alone": 29, "by_their_bonds_alone": 15, "in_the_pure_crystal": 220}, "8 THz": {"by_the_defects": 64, "by_their_mass_alone": 55, "by_their_bonds_alone": 22, "in_the_pure_crystal": 270}}}, "lowest_resonance": {"frequency_THz": 6.5}, "the_guest's_neighbours": [{"to": "4 O", "distance_Å": 1.89, "stretching_constant_eV_per_Å2": 4.9}, {"to": "2 O", "distance_Å": 1.92, "stretching_constant_eV_per_Å2": 2.8}], "Ge's_neighbours_in_the_pure_crystal": [{"to": "4 O", "distance_Å": 1.88, "stretching_constant_eV_per_Å2": 8.5}, {"to": "2 O", "distance_Å": 1.91, "stretching_constant_eV_per_Å2": 5.4}], "principal_stiffnesses_against_moving_that_atom_alone_eV_per_Å2": {"Al": [14.9, 17.9, 27.0], "Ge in the pure crystal": [23.2, 25.6, 39.7]}}, "PBEsol": {"mean_conductivity_at_300_K_without_free_carriers_W_per_m_K": {"pure": 44.9, "1e17 per cm³": 44.9, "1e18 per cm³": 44.8, "1e19 per cm³": 44.5, "1e20 per cm³": 41.6, "1e21 per cm³": 29.6}, "defects_per_cm3_that_lower_it_by": {"a tenth": 1.5e+20, "half": "over 1e21"}, "with_1e20_defects_per_cm3": {"fall_at_300_K_percent": 7.3, "added_thermal_resistivity_at_300_K_m_K_per_kW": 1.8, "conductivity_at_300_K_with_part_of_the_scattering_W_per_m_K": {"the change of mass alone": 42.2, "the change of the bonds alone": 43.3}, "other_conductivities_W_per_m_K": {"across c, at 300 K": {"pure": 37.7, "with_defects": 35.5}, "along c, at 300 K": {"pure": 59.1, "with_defects": 53.8}, "at 200 K": {"pure": 78.8, "with_defects": 69.6}, "at 400 K": {"pure": 31.2, "with_defects": 29.6}, "at 600 K": {"pure": 19.5, "with_defects": 18.9}, "with boundaries that limit free paths to 20 nm, at 300 K": {"pure": 13.9, "with_defects": 13.1}, "with boundaries that limit free paths to 100 nm, at 300 K": {"pure": 25.1, "with_defects": 23.1}, "with boundaries that limit free paths to 1000 nm, at 300 K": {"pure": 37.1, "with_defects": 34.0}}, "below_which_half_of_the_heat_is_carried_by_relaxation_times_at_300_K": {"frequency_THz": {"pure": 4.0}, "free_path_nm": {"pure": 59}}, "mean_scattering_rates_of_phonons_at_300_K_per_ns": {"1.5 THz": {"by_the_defects": 0.11, "by_their_mass_alone": 0.072, "by_their_bonds_alone": 0.044, "in_the_pure_crystal": 17}, "2 THz": {"by_the_defects": 0.3, "by_their_mass_alone": 0.22, "by_their_bonds_alone": 0.12, "in_the_pure_crystal": 29}, "3 THz": {"by_the_defects": 1.4, "by_their_mass_alone": 1.2, "by_their_bonds_alone": 0.71, "in_the_pure_crystal": 55}, "4 THz": {"by_the_defects": 5.7, "by_their_mass_alone": 4.9, "by_their_bonds_alone": 3.4, "in_the_pure_crystal": 94}, "6 THz": {"by_the_defects": 45, "by_their_mass_alone": 29, "by_their_bonds_alone": 17, "in_the_pure_crystal": 220}, "8 THz": {"by_the_defects": 46, "by_their_mass_alone": 37, "by_their_bonds_alone": 16, "in_the_pure_crystal": 240}}}, "lowest_resonance": {"frequency_THz": 6.0}, "the_guest's_neighbours": [{"to": "4 O", "distance_Å": 1.89, "stretching_constant_eV_per_Å2": 5.1}, {"to": "2 O", "distance_Å": 1.93, "stretching_constant_eV_per_Å2": 3.0}], "Ge's_neighbours_in_the_pure_crystal": [{"to": "4 O", "distance_Å": 1.9, "stretching_constant_eV_per_Å2": 8.0}, {"to": "2 O", "distance_Å": 1.93, "stretching_constant_eV_per_Å2": 5.4}], "principal_stiffnesses_against_moving_that_atom_alone_eV_per_Å2": {"Al": [14.0, 16.8, 25.5], "Ge in the pure crystal": [21.4, 23.1, 36.2]}}}, "agreement": "At 300 K, 1e20 of these defects per cm³ lower the mean conductivity by 7.1% in r²SCAN, 6.9% in HSE06 and 7.3% in PBEsol. So the methods roughly agree on the added resistivity, whose largest value is 1.23 times the smallest. Beside that of the Ge that it replaces, the guest's mean stiffness is 32% lower in r²SCAN, 32% lower in HSE06 and 30% lower in PBEsol. In every method the change of mass alone scatters more than that of the bonds. The lowest resonance is at 6.5 THz in r²SCAN, 6.5 THz in HSE06 and 6.0 THz in PBEsol.", "structure": {"host": {"cell_in_Å": {"r²SCAN": {"a": 4.421, "c": 2.888}, "HSE06": {"a": 4.417, "c": 2.879}, "PBEsol": {"a": 4.449, "c": 2.909}}, "sites_in_r²SCAN": [["Ge", "2a", 0.0, 0.0, 0.0], ["O", "4f", 0.3057, 0.3057, 0.0]], "starting_structure": "a measured one from the Crystallography Open Database"}, "the_guest's_place_in_r²SCAN_as_fractions_of_the_cell": [0.0, 0.0, 0.0], "nearby_atoms_in_r²SCAN_in_Å_from_the_guest_with_x_along_a_and_y_in_the_plane_of_a_and_b": [["Al", 0.0, 0.0, 0.0], ["O", 0.86, -0.86, 1.44], ["O", -0.86, 0.86, 1.44], ["O", 0.86, -0.86, -1.44], ["O", -0.86, 0.86, -1.44], ["O", 1.36, 1.36, 0.0], ["O", -1.36, -1.36, 0.0], ["Ge", 0.0, 0.0, 2.85], ["Ge", 0.0, 0.0, -2.85]]}, "notes": {"on all the methods": ["These values are for this defect alone, spread at random, with no clusters or precipitates. The higher concentrations may be far more than the crystal can dissolve.", "A charged defect comes with free carriers or with other defects that balance its charge, and their own scattering is left out, as is any heat that carriers conduct. For a shallow dopant, the free carriers can scatter more than the dopant does.", "The charge's pull on the ions is included only within the supercell. In 16 tests in r²SCAN, carrying it on to 11 Å by Coulomb's law typically raised the added resistivity by about 10% (from −4 to +21%), so it's probably a little low here, unless other charges screen that pull. The rates at the lowest frequencies typically rose by half, and at most nearly threefold, while some others fell. In 56 more tests it moved the lowest resonance by over 10% in about a tenth, and at most by a factor of two.", "Spin–orbit coupling is left out.", "In r²SCAN, the added resistivity at 1e20 per cm³ changes by 1.3% without the finest mesh of wavevectors, by relaxation times, and by 1.8% if the second neighbours' own force constants come from the strain alone.", "The pure crystal's own force constants and scattering rates were calculated once beforehand, in 280 core-hours, which the runs below leave out.", "VASP prints its BRMIX warning once in a charged cell's first, rough run, since that starts from neutral atoms' density. That one is harmless."]}, "run_times": ["r²SCAN relaxation in VASP (72 atoms): 335 s on 16 vCPUs (AMD EPYC).", "r²SCAN force constants in VASP (72 atoms): 1,471 s on 16 vCPUs (AMD EPYC).", "the change in the force constants, and the supercell's stability, 4 runs: 1 to 3 s each on 4 vCPUs (AMD EPYC, Intel Xeon).", "r²SCAN relaxation in VASP (192 atoms): 1,721 s on 32 vCPUs (AMD EPYC).", "r²SCAN force constants in VASP, 3 runs (192 atoms): 1,089 to 1,478 s each on 32 vCPUs (AMD EPYC).", "the T-matrix, and the Boltzmann equation in phono3py, 3 runs: 208 to 312 s each on 16 vCPUs (AMD EPYC, Intel Xeon).", "the scattering's phase shifts, for any resonances, 3 runs: 54 to 58 s each on 16 vCPUs (AMD EPYC).", "HSE06 relaxation in VASP (72 atoms): 410 s on 16 vCPUs (AMD EPYC).", "HSE06 force constants in VASP (72 atoms): 2,398 s on 16 vCPUs (AMD EPYC).", "PBEsol relaxation in VASP (72 atoms): 85 s on 16 vCPUs (AMD EPYC).", "PBEsol force constants in VASP (72 atoms): 376 s on 16 vCPUs (Intel Xeon)."]}